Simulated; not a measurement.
{"formula": "CsIn(CO3)2", "space_group": "R-3", "property": "spin–orbit splittings at the band edges", "method": {"name": "r²SCAN with spin–orbit coupling", "program": "dft", "known_error": "In our tests on 11 semiconductors with no atom heavier than tellurium, r²SCAN's split-off energies were typically 5% under the measured ones (in Carrier and Wei, arXiv:cond-mat/0403409), while its gaps are usually too narrow, and its spin splittings have had only one test against measurement (Sakano et al., arXiv:1205.3005)."}, "notes": ["The bands, and so the gap, were made self-consistent with spin–orbit coupling, with no atom moved.", "The crystal has an inversion, which with time reversal keeps every level twofold, so no band's spins are split.", "Coordinates of k are in the reciprocal axes of the conventional cell.", "The remaining notes are on the crystal's structure and ground state.", "The gap in r²SCAN is typically 20 to 30% too narrow, by our tests."], "values": {"r²SCAN_gap_without_the_coupling_eV": 4.07, "r²SCAN_gap_with_the_coupling_eV": 4.08, "valence_top_at": "zone-boundary point k = (0.5, 0, 0.5)", "conduction_bottom_at": "Γ", "valence_spin_splitting_meV": 0, "valence_spin_splitting_coefficient_α_eV_Å": 0, "conduction_spin_splitting_meV": 0, "conduction_spin_splitting_coefficient_α_eV_Å": 0}, "structure": {"cell": {"a": 4.999, "c": 21.054}, "sites": [["Cs", "3a", 0, 0, 0], ["In", "3b", 0, 0, 0.5], ["C", "6c", 0, 0, 0.2234], ["O", "18f", 0.0391, 0.2744, 0.2253]], "relaxed_in": "r²SCAN", "starting_structure": "a guess, made by putting other elements into another crystal's structure, and relaxing or resizing it with learned potentials"}, "ground_state": {"method": "r²SCAN", "program": "dft", "energy_above_hull_meV_per_atom": 0, "magnetic_order": "none"}, "notes_on_the_results": {"notes": ["Without the coupling, neither edge is a threefold level that lies clear of the other bands, so no split-off energy is given."]}, "run_times": {"this_property": ["r²SCAN+SOC single point with band energies (10 atoms, 81 k-points, with a search for the band edges over many further k-points): 7 s on 16 vCPUs (Intel Xeon)."]}}